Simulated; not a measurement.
{"formula": "CaIrInGa", "space_group": "C2/m", "property": "relaxed structure and formation energy", "method": {"name": "r²SCAN", "program": "dft", "known_error": "On alloys and other crystals with few anions or none in our tests, it missed measured formation enthalpies by 0.05 eV per atom and volumes by 1.5% on average. Its competing phases and elements may have used any of our builds. Put on one zero, their energies agreed within 0.13 meV per atom in nine of ten, but about one magnetic run in fifty ended in another state."}, "notes": ["A learned potential took the relaxation's first steps, and DFT finished it. No distortion of lower symmetry was looked for, except any that an order of spins or orbitals brings, so the crystal may be unstable against one.", "The values with spin–orbit coupling rest on a further run, with no atom moved. All the others leave it out.", "The hull is built from a list of measured and predicted phases of these elements, in the same method. Most of those were relaxed by a learned potential and then loosely by DFT, which in a few left the potential's cell as it was.", "In our tests the cohesive energies of 22 transition metals missed by 0.4 eV per atom on average, and a compound carries its elements' errors in proportion.", "The states at the Fermi level are averaged over about 0.1 eV.", "The formation energy is relative to fcc Ca, fcc Ir, tetragonal In and α-Ga.", "Our list of phases has no other structure of this formula, so none was compared."], "structure": {"cell": {"a": 10.563, "b": 4.113, "c": 7.696, "beta": 90.84}, "sites": [["Ca", "4i", 0.0631, 0, 0.2743], ["Ir", "4i", 0.2166, 0, 0.7299], ["In", "4i", 0.3545, 0, 0.0467], ["Ga", "4i", 0.3379, 0, 0.444]], "relaxed_in": "r²SCAN", "before_relaxation": {"source": "a calculated one from the Open Quantum Materials Database", "space_group": "C2/m", "cell": {"a": 10.527, "b": 4.199, "c": 7.634, "beta": 91.44}, "sites": [["Ca", "4i", 0.0673, 0, 0.2733], ["Ir", "4i", 0.2145, 0, 0.7267], ["In", "4i", 0.3553, 0, 0.0491], ["Ga", "4i", 0.3466, 0, 0.4452]]}}, "values": {"formation_energy_eV_per_atom": -0.615, "energy_above_hull_meV_per_atom": 21, "cohesive_energy_eV_per_atom": 4.23, "band_gap_eV": 0.0, "states_at_fermi_level_per_eV_per_atom": 0.48, "unenhanced_sommerfeld_coefficient_mJ_per_K2_per_mol_of_atoms": 1.14, "density_g_per_cm3": 8.28, "volume_Å3_per_atom": 20.9, "magnetic_order": "none", "formation_energy_with_spin_orbit_eV_per_atom": -0.605, "band_gap_with_spin_orbit_eV": 0.0, "states_at_fermi_level_with_spin_orbit_per_eV_per_atom": 0.48, "dimensions_of_bonding": 3, "is_polar": false, "nearest_neighbours_Å": {"Ir–Ga": 2.52, "Ir–In": 2.79, "Ca–Ir": 2.95}, "neighbours": {"Ca": "3 Ir (1 at 2.95 and 2 at 3.11 Å), 5 Ga (2 at 3.16, 1 at 3.17 and 2 at 3.42 Å), 5 In (2 at 3.34, 2 at 3.47 and 1 at 3.56 Å) and 1 Ca at 3.74 Å", "Ir": "3 Ga (2 at 2.52 and 1 at 2.56 Å), 3 In (2 at 2.79 and 1 at 2.82 Å) and 3 Ca (1 at 2.95 and 2 at 3.11 Å)", "In": "3 Ir (2 at 2.79 and 1 at 2.82 Å), 1 Ga at 3.07 Å, 3 In (2 at 3.09 and 1 at 3.17 Å) and 5 Ca (2 at 3.34, 2 at 3.47 and 1 at 3.56 Å)", "Ga": "3 Ir (2 at 2.52 and 1 at 2.56 Å), 2 Ga at 2.91 Å, 1 In at 3.07 Å and 5 Ca (2 at 3.16, 1 at 3.17 and 2 at 3.42 Å)"}, "lowest_mixture_of_other_formulas": [{"formula": "CaIr2Ga2", "space_group": "P4/nmm", "share_of_atoms": 0.625, "formation_energy_eV_per_atom": -0.661, "structure_is_from": "OQMD"}, {"formula": "CaIn2", "space_group": "P6_3/mmc", "share_of_atoms": 0.375, "formation_energy_eV_per_atom": -0.594, "structure_is_from": "the Materials Project"}], "energy_above_that_mixture_meV_per_atom": 21}, "notes_on_the_results": {"notes": ["No lower state came from starting with parallel or opposed spins."]}, "run_times": {"relaxation_and_ground_state": ["The learned potential PET-MAD, first guess at the structure, which DFT may not use (8 atoms): 13 s on 4 vCPUs (AMD EPYC).", "r²SCAN single point, 5 runs (8 atoms): from 10 s (225 k-points, light settings) to 27 s (240 k-points, light settings) on 4 vCPUs (AMD EPYC), summing to 89 s.", "r²SCAN single point, 8 runs: from 9 s (8 atoms, 225 k-points, spin-polarised, light settings) to 18 s (16 atoms, 120 k-points, spin-polarised, light settings) on 16 vCPUs (AMD EPYC), summing to 1.8 min.", "r²SCAN relaxation (8 atoms, 240 k-points, 7 steps): 18 s on 16 vCPUs (AMD EPYC).", "r²SCAN single point with band energies (8 atoms, 288 k-points, bands at 377 k-points): 12 s on 16 vCPUs (AMD EPYC).", "r²SCAN single point with density of states (8 atoms, 108 k-points, 864-point k-mesh for the density of states): 9 s on 16 vCPUs (AMD EPYC).", "r²SCAN+SOC single point with density of states (8 atoms, 108 k-points, 864-point k-mesh for the density of states): 40 s on 16 vCPUs (AMD EPYC).", "Together these used 56 vCPU-minutes."]}}